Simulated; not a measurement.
{"formula": "Ni2CrTi3(PO4)6", "space_group": "R3", "property": "Bader charges", "method": {"name": "r²SCAN+U (U = 2.4 eV on Ni, 1 eV on Cr and 1.4 eV on Ti), with Bader's analysis of the density", "program": "our DFT code", "known_error": "In our tests on over 100 crystals, our DFT code's and VASP's mean charges of an element differed by 0.01 e in the median, and by about 0.3 e at most, in perchlorates, where our DFT code's match a calculation with all the electrons."}, "notes": ["Sites are numbered by element in the order of the structure's list, and are given only where an element's atoms differ by 0.05 e or more.", "A Bader charge is not an oxidation state: in a salt it's usually smaller, and in an alloy it also counts how the atoms share the space.", "Our own script averages the atoms' charges, and gives any maximum of the density on a bond between two like atoms of a non-metal or metalloid to those atoms.", "The remaining notes are on the crystal's structure and ground state.", "In our tests on oxides, the gap in r²SCAN with a U missed measured ones by 0.5 eV on average, and was about as often too wide as too narrow.", "r²SCAN+U can choose the wrong magnetic order, or give one to a crystal that really has none."], "caution": "The crystal's structure or ground state is in some doubt; see the notes after the results.", "structure": {"cell": {"a": 8.557, "c": 20.362}, "sites": [["Ni", "3a", 0, 0, -0.0002], ["Ni", "3a", 0, 0, 0.4987], ["Cr", "3a", 0, 0, 0.6388], ["Ti", "3a", 0, 0, 0.1448], ["Ti", "3a", 0, 0, 0.3579], ["Ti", "3a", 0, 0, 0.8545], ["P", "9b", 0.0037, 0.2946, 0.7476], ["P", "9b", 0.001, 0.7022, 0.2508], ["O", "9b", 0.0056, 0.8001, 0.3127], ["O", "9b", 0.0184, 0.1967, 0.8088], ["O", "9b", 0.0114, 0.8338, 0.9231], ["O", "9b", 0.0218, 0.1901, 0.4261], ["O", "9b", 0.1364, 0.4717, 0.3528], ["O", "9b", 0.1481, 0.677, 0.857], ["O", "9b", 0.1698, 0.4878, 0.7424], ["O", "9b", 0.1688, 0.6837, 0.2393]], "relaxed_in": "r²SCAN+U (U = 2.4 eV on Ni, 1 eV on Cr and 1.4 eV on Ti)", "starting_structure": "a calculated one from the Materials Project"}, "values": {"mean_charges_e": {"Ni": 1.46, "Cr": 2.01, "Ti": 2.38, "P": 3.91, "O": -1.48}, "charges_of_unlike_sites_e": {"Ti1": 2.46, "Ti2": 2.19, "Ti3": 2.48, "O1": -1.51, "O2": -1.43, "O3": -1.48, "O4": -1.51, "O5": -1.5, "O6": -1.44, "O7": -1.48, "O8": -1.48}, "mean_basin_volumes_Å3": {"Ni": 10.4, "Cr": 7.6, "Ti": 7.2, "P": 2.8, "O": 15.0}}, "ground_state": {"method": "r²SCAN+U", "program": "our DFT code", "energy_above_hull_meV_per_atom": 16, "magnetic_order": "ferrimagnetic", "kind_of_order_is_decided_in_this_method": false}, "notes_on_the_results": {"notes": ["The remaining notes are on the crystal's structure and ground state.", "The lowest calculated mixture of competing phases rests on the fitted energy of Ni, with which that metal's compounds are usually off by 0.1 eV for each of its atoms, and seldom by over 0.3. Alloys and other metal-rich compounds of Ni are left out in r²SCAN+U, and one of them might lower the mixture.", "The magnetic order is undecided, since the lowest states are too close to rank with confidence.", "The gap depends on the order: in r²SCAN+U and on the same k-points, another state, with opposed spins and no net moment, has a gap that is 0.05 eV wider."]}, "run_times": {"this_property": ["Our DFT code, r²SCAN+U single point with Bader charges (36 atoms, 98 k-points, spin-polarised): 1.8 min on 16 vCPUs (AMD EPYC)."]}}